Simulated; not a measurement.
{"formula": "Ca2ZnAs2", "space_group": "Cmc2_1", "property": "Raman spectrum", "method": {"name": "harmonic modes at Γ, from force constants, Born charges and Raman tensors by perturbation theory in r²SCAN, with Placzek's formula for a powder's areas at 532 nm and 300 K, off resonance", "program": "Our DFT code, with our own scripts for the modes, their symmetries and their areas", "known_error": "In our tests on 40 insulators, half of 110 measured Raman lines were met within 1.4%, and nine in ten within 7%; the line of largest area was the one that is measured strongest in 8 of 10 crystals (whose spectra we took from memory), and no efficiency was set against a measured one."}, "notes": ["Strongest means of largest area. Widths aren't calculated, and a narrow line may stand taller.", "Only a few kinds of bond are examined in naming a mode's motion, so it may also stretch others.", "Polar modes are given at their transverse frequencies, with only the Raman area that is scattered within about 15 cm⁻¹ of those. Their longitudinal and oblique waves scatter at other frequencies, and are left out of the lines, the total and the shares.", "Stability away from Γ wasn't calculated.", "The remaining notes are on the crystal's structure and ground state.", "The gap in r²SCAN is typically 20 to 30% too narrow, by our tests."], "caution": "Some of these results are doubtful; see the notes after them.", "structure": {"cell": {"a": 4.188, "b": 15.888, "c": 7.13}, "sites": [["Ca", "4a", 0, 0.0303, 0], ["Ca", "4a", 0, 0.2037, 0.3334], ["Zn", "4a", 0, 0.4063, 0.1542], ["As", "4a", 0, 0.1706, 0.7426], ["As", "4a", 0, 0.4361, 0.7914]], "relaxed_in": "r²SCAN", "starting_structure": "a calculated one, made by putting other elements into a structure from the Materials Project or the Crystallography Open Database and relaxing it with the learned potential PET-OMat"}, "values": {"lines_allowed_by_symmetry": 27, "strongest_line_cm-1": 157, "strongest_line_percent_of_area": 27, "strongest_line_efficiency_1e-9_per_cm_per_sr": 900, "total_efficiency_1e-9_per_cm_per_sr": 3400, "lines": [{"frequency_cm-1": 85, "symmetry": "A1", "area_percent_of_strongest": 10, "kinetic_energy_and_motion": "Zn 53%, As 38%"}, {"frequency_cm-1": 90, "symmetry": "B2", "area_percent_of_strongest": "<1", "kinetic_energy_and_motion": "Zn 54%, As 36%"}, {"frequency_cm-1": 92, "symmetry": "A2", "area_percent_of_strongest": 32, "kinetic_energy_and_motion": "As 49%, Zn 35%, Ca 16%"}, {"frequency_cm-1": 99, "symmetry": "A1", "area_percent_of_strongest": 15, "kinetic_energy_and_motion": "As 48%, Zn 32%, Ca 19%"}, {"frequency_cm-1": 116, "symmetry": "A1", "area_percent_of_strongest": 32, "kinetic_energy_and_motion": "Ca 46%, Zn 28%, As 27%"}, {"frequency_cm-1": 118, "symmetry": "B2", "area_percent_of_strongest": "<1", "kinetic_energy_and_motion": "As 45%, Zn 34%, Ca 20%"}, {"frequency_cm-1": 120, "symmetry": "B1", "area_percent_of_strongest": 3, "kinetic_energy_and_motion": "As 65%, Ca 28%"}, {"frequency_cm-1": 127, "symmetry": "A2", "area_percent_of_strongest": 1, "kinetic_energy_and_motion": "As 46%, Ca 38%, Zn 16%"}, {"frequency_cm-1": 130, "symmetry": "A1", "area_percent_of_strongest": 60, "kinetic_energy_and_motion": "Ca 57%, As 33%"}, {"frequency_cm-1": 137, "symmetry": "B2", "area_percent_of_strongest": 10, "kinetic_energy_and_motion": "Ca 39%, As 32%, Zn 28%"}, {"frequency_cm-1": 140, "symmetry": "B1", "area_percent_of_strongest": "<1", "kinetic_energy_and_motion": "Ca 65%, Zn 31%"}, {"frequency_cm-1": 157, "symmetry": "A1", "area_percent_of_strongest": 100, "kinetic_energy_and_motion": "As 81%"}, {"frequency_cm-1": 160, "symmetry": "A2", "area_percent_of_strongest": 10, "kinetic_energy_and_motion": "As 54%, Ca 38%"}, {"frequency_cm-1": 162, "symmetry": "B2", "area_percent_of_strongest": 3, "kinetic_energy_and_motion": "As 55%, Ca 45%"}, {"frequency_cm-1": 176, "symmetry": "A1", "area_percent_of_strongest": 4, "kinetic_energy_and_motion": "As 43%, Ca 37%, Zn 20%"}, {"frequency_cm-1": 177, "symmetry": "B2", "area_percent_of_strongest": 4, "kinetic_energy_and_motion": "As 90%; stretches Zn–As"}, {"frequency_cm-1": 177, "symmetry": "A2", "area_percent_of_strongest": "<1", "kinetic_energy_and_motion": "Ca 93%"}, {"frequency_cm-1": 182, "symmetry": "B2", "area_percent_of_strongest": 3, "kinetic_energy_and_motion": "As 60%, Zn 34%; stretches Zn–As"}, {"frequency_cm-1": 192, "symmetry": "A1", "area_percent_of_strongest": 16, "kinetic_energy_and_motion": "Ca 76%, As 23%"}, {"frequency_cm-1": 200, "symmetry": "A1", "area_percent_of_strongest": 32, "kinetic_energy_and_motion": "Ca 72%, As 28%"}, {"frequency_cm-1": 200, "symmetry": "B2", "area_percent_of_strongest": 12, "kinetic_energy_and_motion": "Ca 68%, As 17%"}, {"frequency_cm-1": 204, "symmetry": "B1", "area_percent_of_strongest": 2, "kinetic_energy_and_motion": "As 49%, Ca 36%; stretches Zn–As"}, {"frequency_cm-1": 211, "symmetry": "A2", "area_percent_of_strongest": 5, "kinetic_energy_and_motion": "As 44%, Zn 41%; stretches Zn–As"}, {"frequency_cm-1": 216, "symmetry": "B1", "area_percent_of_strongest": 1, "kinetic_energy_and_motion": "Ca 44%, As 30%, Zn 26%; stretches Zn–As"}, {"frequency_cm-1": 225, "symmetry": "B2", "area_percent_of_strongest": 7, "kinetic_energy_and_motion": "Ca 90%"}, {"frequency_cm-1": 227, "symmetry": "A1", "area_percent_of_strongest": 10, "kinetic_energy_and_motion": "Ca 50%, As 28%, Zn 22%"}, {"frequency_cm-1": 260, "symmetry": "B2", "area_percent_of_strongest": "<1", "kinetic_energy_and_motion": "Ca 92%"}], "optical_modes_by_where_symmetry_allows_them": {"Raman": "5A2", "Raman and infrared": "9A1 + 4B1 + 9B2"}, "mean_electronic_permittivity": 9.19}, "ground_state": {"method": "r²SCAN", "program": "our DFT code", "energy_above_hull_meV_per_atom": 0, "magnetic_order": "none"}, "notes_on_the_results": {"notes": ["In the vibration at 157 cm⁻¹, with the largest move of an atom taken as 0.1 Å, the first-order changes of length include −0.01 to +0.13 Å for Zn–As (2.50 to 2.69 Å long, and changing most at 2.69) and −0.06 to +0.05 Å for Ca–As (2.89 to 3.07 Å long, and changing most at 2.97).", "For the three strongest lines, the sites with at least 15% of the kinetic energy are: As2 (55%) and As1 (26%) in the A1 line at 157 cm⁻¹; Ca2 (38%), Ca1 (20%) and As2 (20%) in the A1 line at 130 cm⁻¹; Ca1 (29%), Zn (28%), As2 (18%) and Ca2 (17%) in the A1 line at 116 cm⁻¹. An element's sites are numbered in the structure's order.", "With a least direct gap of only 1.33 eV in r²SCAN, the Raman strengths are rough, and in our test a gap of 1.2 eV gave ZnO the wrong strongest line. They grow fast as a gap narrows, so any error in the gap shows in them, and a laser of 2.33 eV that is near the real gap, or above it, gives other strengths, by resonance.", "The remaining notes are on the crystal's structure and ground state.", "Only estimates put some other structures of this formula higher, so one may still be lower. They rest partly on a stored DFT result in ABINIT's r²SCAN, shifted by a fit to the scale of our DFT code's r²SCAN, and partly on a structure that a learned potential relaxed, and DFT didn't."]}, "run_times": {"this_property": ["Our DFT code, r²SCAN DFPT Γ-point phonons, permittivity and Born charges with their ground state (10 atoms, 135 k-points, 450-point k-mesh for the density and further k-points of its own for the field's response): 2.3 min on 16 vCPUs (AMD EPYC).", "Our DFT code, r²SCAN DFPT Raman tensors and χ⁽²⁾ with their ground state (10 atoms, 48 k-points, 750-point k-mesh for the density and further k-points of its own for the field's response): 6.9 min on 16 vCPUs (AMD EPYC).", "Together these used 2.5 vCPU-hours."]}}